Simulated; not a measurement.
{"formula": "AgInF4", "space_group": "P2_1/c", "property": "electronic permittivity and Born charges", "method": {"name": "HSE06 perturbation theory, with the ions held, on the structure from r²SCAN", "program": "dft", "known_error": "In our tests of HSE06 on 19 crystals without moments, the electronic permittivity was typically 2% from the measured one, and at worst 35% too low."}, "notes": ["The indices and the reflectance, at normal incidence, hold well below the gap and above the vibrations, and the polarisability is by Clausius and Mossotti's relation. A single permittivity is a mean over directions, and the single index and the reflectance follow from the mean electronic permittivity. The principal indices are listed lowest first, and the birefringence is their spread.", "Tensors have x along a and y in the plane of a and b, and a Born tensor is that of the atom at its site's listed position, with a row for each direction of the field. An element's sites are numbered in the structure's order.", "The structure's stability wasn't tested in HSE06.", "The remaining notes are on the crystal's structure and ground state.", "r²SCAN puts Cu's and Ag's filled d levels too high, so such a compound's gap is typically 1 to 2 eV too narrow, and can close."], "caution": "Some of these results are doubtful; see the notes after them.", "structure": {"cell": {"a": 5.882, "b": 5.336, "c": 5.649, "beta": 97.83}, "sites": [["Ag", "2a", 0, 0, 0], ["In", "2d", 0.5, 0, 0.5], ["F", "4e", 0.1866, 0.1479, 0.3856], ["F", "4e", 0.384, 0.6804, 0.2945]], "relaxed_in": "r²SCAN", "starting_structure": "a calculated one from the Open Quantum Materials Database"}, "values": {"electronic_permittivity": 2.44, "refractive_index": 1.56, "principal_refractive_indices": [1.548, 1.564, 1.578], "birefringence": 0.029, "reflectance_below_the_gap": 0.048, "electronic_polarisability_Å3_per_formula_unit": 6.81, "electronic_permittivity_tensor": [[2.44, 0, 0.05], [0, 2.45, 0], [0.05, 0, 2.44]], "born_charges_e": [{"site": "Ag", "mean": 1.34, "tensor": [[1.26, 0.34, 0.04], [0.28, 1.35, 0.02], [0.01, 0.02, 1.4]]}, {"site": "In", "mean": 3.28, "tensor": [[3.18, -0.01, 0.08], [0.09, 3.31, -0.21], [0.13, 0.03, 3.33]]}, {"site": "F1", "mean": -1.12, "tensor": [[-1.23, 0.28, -0.2], [0.3, -1.06, -0.04], [-0.18, -0.11, -1.06]]}, {"site": "F2", "mean": -1.19, "tensor": [[-0.99, 0.05, 0.14], [-0.01, -1.27, -0.42], [0.11, -0.45, -1.31]]}]}, "ground_state": {"method": "r²SCAN", "program": "dft", "energy_above_hull_meV_per_atom": 18, "magnetic_order": "none"}, "notes_on_the_results": {"notes": ["Where the gap without exact exchange is narrow or closed, as it is here, HSE06's electronic permittivity can be far off."]}, "run_times": {"this_property": ["HSE06 single point (12 atoms, 48 k-points): 17 s on 16 vCPUs (AMD EPYC).", "HSE06 DFPT permittivity and Born charges with their ground state (12 atoms, 48 k-points, further k-points of its own for the field's response): 91 s on 16 vCPUs (AMD EPYC).", "Together these used 29 vCPU-minutes."]}}